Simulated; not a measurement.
{"formula": "Ca2Ag3Al5", "space_group": "P-4m2", "property": "relaxed structure and formation energy", "method": {"name": "r²SCAN", "program": "dft", "known_error": "On alloys and other crystals with few anions or none in our tests, it missed measured formation enthalpies by 0.05 eV per atom and volumes by 1.5% on average. Its competing phases and elements may have used any of our builds. Put on one zero, their energies agreed within 0.13 meV per atom in nine of ten, but about one magnetic run in fifty ended in another state."}, "notes": ["A learned potential took the relaxation's first steps, and DFT finished it. No distortion of lower symmetry was looked for, except any that an order of spins or orbitals brings, so the crystal may be unstable against one.", "The hull is built from a list of measured and predicted phases of these elements, in the same method. Most of those were relaxed by a learned potential and then loosely by DFT, which in a few left the potential's cell as it was.", "In our tests the cohesive energies of 22 transition metals missed by 0.4 eV per atom on average, and a compound carries its elements' errors in proportion.", "The states at the Fermi level are averaged over about 0.1 eV.", "A label such as Ag1 counts that element's sites, in the structure's order.", "The formation energy is relative to fcc Ca, fcc Ag and fcc Al.", "Our list of phases has no other structure of this formula, so none was compared."], "values": {"formation_energy_eV_per_atom": -0.214, "energy_above_hull_meV_per_atom": 101, "cohesive_energy_eV_per_atom": 3.29, "band_gap_eV": 0.0, "states_at_fermi_level_per_eV_per_atom": 0.42, "unenhanced_sommerfeld_coefficient_mJ_per_K2_per_mol_of_atoms": 0.98, "density_g_per_cm3": 4.3, "volume_Å3_per_atom": 20.79, "magnetic_order": "none", "dimensions_of_bonding": 3, "is_polar": false, "nearest_neighbours_Å": {"Ag–Al": 2.56, "Al–Al": 2.67, "Ag–Ag": 2.76, "Ca–Ag": 3.15}, "neighbours": {"Ca": "6 Ag (4 at 3.15 and 2 at 3.65 Å) and 10 Al (4 at 3.23, 2 at 3.65 and 4 at 3.70 Å)", "Ag1": "4 Ag at 2.76 Å, 4 Al at 2.92 Å and 4 Ca at 3.65 Å", "Ag2": "3 Al (1 at 2.56 and 2 at 2.76 Å), 2 Ag at 2.76 Å and 4 Ca at 3.15 Å", "Al1": "8 Ag (4 at 2.76 and 4 at 2.92 Å) and 4 Ca at 3.65 Å", "Al2 and Al3": "8 Al at 2.67 to 2.92 Å and 4 Ca at 3.70 Å", "Al4": "1 Ag at 2.56 Å, 4 Al at 2.67 Å and 4 Ca at 3.23 Å"}, "lowest_mixture_of_other_formulas": [{"formula": "CaAg2Al3", "space_group": "P6/mmm", "share_of_atoms": 0.8, "formation_energy_eV_per_atom": -0.302, "structure_is_from": "Alexandria"}, {"formula": "Ca2AgAl3", "space_group": "P6_3/mmc", "share_of_atoms": 0.2, "formation_energy_eV_per_atom": -0.367, "structure_is_from": "Alexandria"}], "energy_above_that_mixture_meV_per_atom": 101}, "structure": {"cell": {"a": 4.135, "c": 12.16}, "sites": [["Ca", "2g", 0, 0.5, 0.2477], ["Ag", "1a", 0, 0, 0], ["Ag", "2g", 0, 0.5, 0.8495], ["Al", "1b", 0.5, 0.5, 0], ["Al", "1c", 0.5, 0.5, 0.5], ["Al", "1d", 0, 0, 0.5], ["Al", "2g", 0, 0.5, 0.6393]], "relaxed_in": "r²SCAN", "before_relaxation": {"source": "a calculated one from the Alexandria database", "space_group": "P-4m2", "cell": {"a": 4.23, "c": 11.887}, "sites": [["Ca", "2g", 0, 0.5, 0.2546], ["Ag", "1a", 0, 0, 0], ["Ag", "2g", 0, 0.5, 0.851], ["Al", "1b", 0.5, 0.5, 0], ["Al", "1c", 0.5, 0.5, 0.5], ["Al", "1d", 0, 0, 0.5], ["Al", "2g", 0, 0.5, 0.6377]]}}, "notes_on_the_results": {"notes": ["No lower state came from starting with parallel or opposed spins."]}, "run_times": {"relaxation_and_ground_state": ["The learned potential PET-MAD, first guess at the structure, which DFT may not use (10 atoms): 13 s on 4 vCPUs (Intel Xeon).", "r²SCAN single point, 10 runs (10 atoms): from 12 s (144 k-points, light settings) to 53 s (432 k-points) on 4 vCPUs (Intel Xeon), summing to 4.7 min.", "r²SCAN single point (20 atoms, 72 k-points, spin-polarised, light settings): 29 s on 16 vCPUs (Intel Xeon).", "r²SCAN relaxation (10 atoms, 196 k-points, 6 steps): 12 s on 16 vCPUs (Intel Xeon).", "r²SCAN single point with band energies (10 atoms, 200 k-points, bands at 121 k-points): 17 s on 16 vCPUs (Intel Xeon).", "Together these used 35 vCPU-minutes."]}}